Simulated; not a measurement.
{"formula": "LaBeTiN3", "space_group": "P2_1/m", "property": "spin–orbit splittings at the band edges", "method": {"name": "r²SCAN with spin–orbit coupling", "program": "dft", "known_error": "In our tests on 11 semiconductors with no atom heavier than tellurium, r²SCAN's split-off energies were typically 5% under the measured ones (in Carrier and Wei, arXiv:cond-mat/0403409), while its gaps are usually too narrow, and its spin splittings have had only one test against measurement (Sakano et al., arXiv:1205.3005)."}, "notes": ["The bands, and so the gap, were made self-consistent with spin–orbit coupling, with no atom moved.", "The crystal has an inversion, which with time reversal keeps every level twofold, so no band's spins are split.", "Coordinates of k are in the reciprocal axes of the conventional cell."], "values": {"r²SCAN_gap_without_the_coupling_eV": 0.62, "r²SCAN_gap_with_the_coupling_eV": 0.62, "valence_top_at": "zone-boundary point k = (0.5, 0, −0.5)", "conduction_bottom_at": "near k = (0.02, 0, −0.15)", "valence_spin_splitting_meV": 0, "valence_spin_splitting_coefficient_α_eV_Å": 0, "conduction_spin_splitting_meV": 0, "conduction_spin_splitting_coefficient_α_eV_Å": 0}, "structure": {"cell": {"a": 6.796, "b": 3.158, "c": 6.878, "beta": 107.52}, "sites": [["La", "2e", 0.2101, 0.25, 0.2397], ["Be", "2e", 0.0859, 0.25, 0.6036], ["Ti", "2e", 0.6691, 0.25, 0.151], ["N", "2e", 0.1332, 0.25, 0.8603], ["N", "2e", 0.5448, 0.25, 0.8429], ["N", "2e", 0.8259, 0.25, 0.4655]], "relaxed_in": "r²SCAN", "starting_structure": "a calculated one from the Alexandria database"}, "ground_state": {"method": "r²SCAN", "program": "dft", "energy_above_hull_meV_per_atom": 34, "magnetic_order": "none"}, "notes_on_the_results": {"notes": ["Without the coupling, neither edge is a threefold level that lies clear of the other bands, so no split-off energy is given.", "The remaining notes are on the crystal's structure and ground state.", "At its size, the gap in r²SCAN is typically 20 to 40% too narrow, by our tests, and can be under half the real one."]}, "run_times": {"this_property": ["r²SCAN+SOC single point with band energies (12 atoms, 100 k-points, with a search for the band edges over many further k-points): 19 s on 16 vCPUs (Intel Xeon)."]}}